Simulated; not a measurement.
{"formula": "BaSrGa2Si2", "space_group": "P-3m1", "property": "surface energy and work function", "of": {"face": "(1 0 -1 0)", "termination": "Ga (out of GaSi), with Si (out of GaSi) at 1.21 Å and BaSr at 2.42 Å beneath it as cut"}, "method": {"name": "r²SCAN on a slab", "program": "dft", "known_error": "In our r²SCAN tests, work functions were 0.2 eV too low on average and up to 0.7 (37 faces of 16 crystals), and five elements' mean surface energies within 21% of measurement; compounds' are untested."}, "notes": ["The surface stress is rough: in our test on one face of a metal, it went from 0.8 to 1.9 N/m with the mesh and the thickness.", "The cut isn't flat, but goes round some atoms.", "The cut breaks 9.6 Ba–Ga (3.50 Å), 9.6 Sr–Ga (3.44 Å), 4.8 Ba–Ba (4.20 Å), 4.8 Ba–Si (3.59 Å), 4.8 Ga–Si (2.43 Å) and 4.8 Sr–Si (3.36 Å) bonds per nm², for the two new faces together.", "The slab is bare and stoichiometric. A learned potential (PET-OMat) chose its cut and starting positions, from which r²SCAN relaxed it. A reconstruction may have been missed, and no other thickness was tried."], "caution": "Some of these results are doubtful; see the notes after them.", "values": {"surface_energy_J_per_m2": 0.87, "work_function_eV": 3.79, "tensile_surface_stress_averaged_over_directions_N_per_m": 1.1, "outer_atoms_move_out_from_slab_middle_A": {"Ga": 0.03}}, "structure": {"cell": {"a": 4.197, "c": 9.944}, "sites": [["Ba", "1a", 0, 0, 0], ["Sr", "1b", 0, 0, 0.5], ["Ga", "2d", "1/3", "2/3", 0.2546], ["Si", "2d", "1/3", "2/3", 0.7343]], "relaxed_in": "r²SCAN", "starting_structure": "a calculated one from the Alexandria database", "slab": {"atoms": 24, "thickness_A": 14.5, "surface_cell": {"a": 4.2, "b": 9.94, "gamma": 90.0}}}, "ground_state": {"method": "r²SCAN", "program": "dft", "energy_above_hull_meV_per_atom": 2, "magnetic_order": "none"}, "notes_on_the_results": {"notes": ["Those differ slightly, which adds to the error of any difference between the runs, and can by itself fail a check.", "Another cut of this face gives 0.9 J/m²."]}, "run_times": {"this_property": ["The learned potential PET-OMat, first guess at the structure, which DFT may not use (6 atoms): 7 s on 4 vCPUs (AMD EPYC).", "The learned potential PET-OMat, screening and relaxations of candidate slabs, 3 runs (at most 112 atoms): from 18 s (1 face) to 3.2 min (13 faces) on 16 vCPUs (AMD EPYC), summing to 4.2 min.", "r²SCAN relaxation in a fixed cell, 5 runs (cell with vacuum): from 15 s (12 atoms, 81 k-points, 6 steps) to 1.8 min (48 atoms, 20 k-points, 7 steps) on 16 vCPUs (Intel Xeon), summing to 5.9 min.", "r²SCAN single point, 5 runs: from 33 s (12 atoms, 728 k-points) to 68 s (24 atoms, 78 k-points, cell with vacuum) on 16 vCPUs, summing to 4.0 min.", "r²SCAN single point, 4 runs: from 26 s (6 atoms, 1,183 k-points) to 1.7 min (6 atoms, 1,495 k-points) on 4 vCPUs (Intel Xeon), summing to 4.3 min.", "r²SCAN single point (24 atoms, 104 k-points, cell with vacuum): 86 s on 16 vCPUs (Intel Xeon).", "Together these used 4.4 vCPU-hours.", "These runs were for 5 cuts of its faces together."]}}